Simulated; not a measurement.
{"formula": "Ba2Zn3In5", "space_group": "Ibam", "property": "relaxed structure and formation energy", "method": {"name": "r²SCAN", "program": "dft", "known_error": "On alloys and other crystals with few anions or none in our tests, it missed measured formation enthalpies by 0.05 eV per atom and volumes by 1.5% on average. Its competing phases and elements may have used any of our builds. Put on one zero, their energies agreed within 0.13 meV per atom in nine of ten, but about one magnetic run in fifty ended in another state."}, "notes": ["A learned potential took the relaxation's first steps, and DFT finished it. No distortion of lower symmetry was looked for, except any that an order of spins or orbitals brings, so the crystal may be unstable against one.", "The hull is built from a list of measured and predicted phases of these elements, in the same method. Most of those were relaxed by a learned potential and then loosely by DFT, which in a few left the potential's cell as it was.", "The states at the Fermi level are averaged over about 0.1 eV.", "A label such as Zn1 counts that element's sites, in the structure's order.", "The formation energy is relative to bcc Ba, hcp Zn and tetragonal In.", "Our list of phases has no other structure of this formula, so none was compared."], "values": {"formation_energy_eV_per_atom": -0.438, "energy_above_hull_meV_per_atom": 24, "cohesive_energy_eV_per_atom": 2.49, "band_gap_eV": 0.0, "states_at_fermi_level_per_eV_per_atom": 0.38, "unenhanced_sommerfeld_coefficient_mJ_per_K2_per_mol_of_atoms": 0.89, "density_g_per_cm3": 6.56, "volume_Å3_per_atom": 26.47, "magnetic_order": "none", "dimensions_of_bonding": 3, "is_polar": false, "nearest_neighbours_Å": {"Zn–In": 2.72, "Ba–In": 3.54}, "neighbours": {"Ba": "10 In at 3.54 to 3.82 Å and 6 Zn at 3.61 to 3.76 Å", "Zn1": "6 In (4 at 2.79 and 2 at 3.47 Å), 2 Zn at 3.35 Å and 4 Ba at 3.76 Å [distorted cuboctahedron]", "Zn2": "5 In (1 at 2.72, 2 at 2.82 and 2 at 2.83 Å) and 4 Ba (1 at 3.61, 1 at 3.62 and 2 at 3.63 Å)", "In1": "4 Zn at 2.83 Å, 4 In (2 at 3.24 and 2 at 3.35 Å) and 4 Ba at 3.82 Å [distorted cuboctahedron]", "In2": "3 Zn (2 at 2.82 and 1 at 3.47 Å), 5 In (2 at 2.98, 1 at 3.24 and 2 at 3.35 Å) and 4 Ba (2 at 3.75 and 2 at 3.78 Å) [distorted cuboctahedron]", "In3": "3 Zn (1 at 2.72 and 2 at 2.79 Å), 2 In at 2.98 Å and 4 Ba (1 at 3.54, 2 at 3.61 and 1 at 3.71 Å)"}, "lowest_mixture_of_other_formulas": [{"formula": "BaZnIn3", "space_group": "I4mm", "share_of_atoms": 0.633, "formation_energy_eV_per_atom": -0.479, "structure_is_from": "the Materials Project"}, {"formula": "BaZn13", "space_group": "Fm-3c", "share_of_atoms": 0.187, "formation_energy_eV_per_atom": -0.216, "structure_is_from": "the Materials Project"}, {"formula": "BaIn2", "space_group": "Imma", "share_of_atoms": 0.18, "formation_energy_eV_per_atom": -0.655, "structure_is_from": "the Materials Project"}], "energy_above_that_mixture_meV_per_atom": 24}, "structure": {"cell": {"a": 11.764, "b": 13.416, "c": 6.708}, "sites": [["Ba", "8j", 0.2464, 0.1269, 0], ["Zn", "4a", 0, 0, 0.25], ["Zn", "8j", 0.1355, 0.3787, 0], ["In", "4b", 0.5, 0, 0.25], ["In", "8g", 0, 0.2584, 0.25], ["In", "8j", 0.1336, 0.8825, 0]], "relaxed_in": "r²SCAN", "before_relaxation": {"source": "a calculated one from the Alexandria database", "space_group": "Ibam", "cell": {"a": 11.736, "b": 13.673, "c": 6.808}, "sites": [["Ba", "8j", 0.2453, 0.1263, 0], ["Zn", "4a", 0, 0, 0.25], ["Zn", "8j", 0.1352, 0.3786, 0], ["In", "4b", 0.5, 0, 0.25], ["In", "8g", 0, 0.259, 0.25], ["In", "8j", 0.1324, 0.8822, 0]]}}, "notes_on_the_results": {"notes": ["The relaxed crystal is itself among the listed phases, one from Alexandria.", "No lower state came from starting with parallel spins."]}, "run_times": {"relaxation_and_ground_state": ["The learned potential PET-MAD, first guess at the structure, which DFT may not use (20 atoms): 14 s on 4 vCPUs (AMD EPYC).", "r²SCAN single point, 5 runs (20 atoms): from 20 s (24 k-points, spin-polarised) to 36 s (81 k-points, spin-polarised, light settings) on 4 vCPUs, summing to 2.3 min.", "r²SCAN relaxation (20 atoms, 96 k-points, 5 steps): 48 s on 4 vCPUs (AMD EPYC 9R45).", "r²SCAN single point with band energies (20 atoms, 96 k-points, bands at 101 k-points): 33 s on 16 vCPUs (Intel Xeon).", "Together these used 22 vCPU-minutes."]}}